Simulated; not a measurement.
{"formula": "LaBi3Se6", "space_group": "P2_1/m", "property": "point defect", "of": {"defect": "interstitial H"}, "method": {"name": "DD-RSH-CAM supercell at one k-point, with the atoms held where r²SCAN+rVV10 left them after a search in PBEsol, and corrected for its size", "program": "VASP 6.6.1, with our DFT code for the band gap and the permittivities, and pydefect 0.10.1 for the correction", "known_error": "Hydrogen's levels were 0.13 eV from measured ones on average in eight semiconductors."}, "notes": ["Charges from +1 to −1 were calculated, in a supercell of 60 atoms whose images lie 12.1 Å apart. There, at one mean-value k-point, away from Γ, VASP relaxed eleven defect structures with PBEsol, and then, with r²SCAN+rVV10, the best at each charge that the defect held. A relaxation stops, often at its first step in the second functional, once it is predicted to gain under 4 meV more in the first or 8 meV in the second, and that gain is counted. One that runs out of steps may have up to 50 meV left. The size correction (after Kumagai and Oba) uses a static permittivity of 24 to 43 by axis.", "Only its likeliest places were calculated, so a lower one may have been missed. Only the nearest neighbours are listed, so longer bonds may be left out.", "The remaining notes are on the crystal's structure and ground state.", "Without spin–orbit coupling, the gap in r²SCAN+rVV10 of a compound of Pb, Bi or Po can be far wider than the real one, as it is in PbTe and Bi₂Te₃.", "With spin–orbit coupling a gap in r²SCAN+rVV10 is usually too narrow, so it needn't be nearer the real one than the gap without."], "caution": "The crystal's structure or ground state is in some doubt; see the notes after the results.", "structure": {"cell": {"a": 12.213, "b": 4.164, "c": 12.117, "beta": 108.36}, "sites": [["La", "2e", 0.1918, 0.25, 0.0419], ["Bi", "2e", 0.3385, 0.25, 0.4434], ["Bi", "2e", 0.5978, 0.25, 0.1505], ["Bi", "2e", 0.9711, 0.25, 0.6905], ["Se", "2e", 0.1193, 0.25, 0.4758], ["Se", "2e", 0.2439, 0.25, 0.8015], ["Se", "2e", 0.5723, 0.25, 0.3958], ["Se", "2e", 0.6065, 0.25, 0.9229], ["Se", "2e", 0.7701, 0.25, 0.7508], ["Se", "2e", 0.9669, 0.25, 0.1111]], "relaxed_in": "r²SCAN+rVV10", "starting_structure": "a calculated one from the Alexandria database"}, "values": {"host_band_gap_eV": 1.59, "stable_charges": [1, -1], "transition_levels": [{"charges": "+1/-1", "above_valence_band_eV": 1.2, "below_conduction_band_eV": 0.39}]}, "ground_state": {"method": "r²SCAN+rVV10", "program": "our DFT code", "energy_above_hull_meV_per_atom": 3, "magnetic_order": "none"}, "notes_on_the_results": {"notes": ["VASP then ran DD-RSH-CAM on two of the defect's structures and on the perfect cell, with the atoms held. Those are the states that were stable in r²SCAN or might become so, and the hybrid hasn't tested any other charge. The valence-band top is the perfect cell's highest level, moved by r²SCAN's step from its k-point to the true top, and the gap of 1.6 eV is DD-RSH-CAM's by our DFT code. These values leave out spin–orbit coupling, which narrows the ground state's gap by 0.72 eV. DD-RSH-CAM's share of exact exchange falls from 100% at short range to 9% at long range, which is the inverse of the crystal's electronic permittivity, and is half way between at 0.4 Å.", "As the Fermi level rises through the gap, the defect's charge goes from +1 to −1. (+1/−1) lies 1.20 eV above the valence-band top and 0.39 eV below the conduction-band bottom. It takes more than one electron at once (negative U), and there the charge 0 lies 0.38 eV higher by a hydrogen-like estimate.", "Counting from the valence-band top, the study from r²SCAN+rVV10's energies, in HSE06's gap of 1.6 eV, has (+1/−1) at 1.02 eV. That puts (+1/−1) 0.55 eV below HSE06's conduction-band bottom.", "At a charge of +1, it has 1 Se at 1.49 Å. At a charge of −1, it has 1 Bi at 2.02 Å and 1 La at 2.33 Å, and one Bi atom has moved 0.7 Å towards it.", "The remaining notes are on the crystal's structure and ground state.", "The ground state's band edges weren't searched for again with spin–orbit coupling, so its gap with that may be too wide."]}, "run_times": {"this_property": ["Our DFT code, r²SCAN DFPT permittivity and Born charges with their ground state (20 atoms, 48 k-points, further k-points of its own for the field's response): 4.5 min on 16 vCPUs (Intel Xeon 6975P-C).", "Our DFT code, RPA@r²SCAN dielectric matrix at one q-point with its ground state (20 atoms, 2 k-points, 2,440 empty bands, 100 eV screening cutoff): 4.2 min on 16 vCPUs (Intel Xeon).", "Our DFT code, DD-RSH-CAM single point (20 atoms, 36 k-points): 87 min on 32 vCPUs (Intel Xeon).", "Our DFT code, DD-RSH-CAM's screened stand-in single point with band energies (20 atoms, 36 k-points, bands at 4 k-points): 84 min on 32 vCPUs (AMD EPYC).", "Our DFT code, r²SCAN single point (20 atoms, 18 k-points): 16 s on 4 vCPUs (AMD EPYC).", "Our DFT code, r²SCAN single point (20 atoms, 81 k-points): 19 s on 16 vCPUs (Intel Xeon).", "Our DFT code, r²SCAN single point with band energies, 2 runs (20 atoms, 18 k-points): 16 s (bands at 34 k-points) and 33 s (bands at 67 k-points) on 16 vCPUs (AMD EPYC).", "Our DFT code, r²SCAN single point with band energies, 2 runs (20 atoms): 26 s (18 k-points, bands at 11 k-points) and 33 s (36 k-points, bands at 4 k-points) on 4 vCPUs (AMD EPYC).", "Our DFT code, HSE06 single point with band energies (20 atoms, 36 k-points, bands at 4 k-points): 94 min on 32 vCPUs (AMD EPYC).", "Our DFT code, r²SCAN DFPT Γ-point phonons, permittivity and Born charges with their ground state (20 atoms, 48 k-points, further k-points of its own for the field's response): 6.4 min on 16 vCPUs (AMD EPYC).", "pydefect, finite-size charge corrections, 13 runs: 2 to 3 s each on 4 vCPUs (AMD EPYC), summing to 30 s.", "Its runs, timed or not, include those on the perfect crystal, and the semilocal search for the defect's structures."]}}